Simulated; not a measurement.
{"formula": "FeGa3", "space_group": "P4_2/mnm", "property": "relaxed structure and ground state", "method": {"name": "PBE", "program": "VASP 6.6.1", "in_general": "The crystal is relaxed with density functional theory in VASP, a plane-wave PAW code, using PBE, a GGA functional, with spin. DFT starts from a learned potential's guess (PET-MAD or PET-OMat) where that lies near the starting structure, and from the starting structure too where the guess goes far. A few collinear magnetic orders are tried wherever a moment survives, and the relaxation keeps the starting symmetry unless such an order lowers it. All this is at 0 K, for perfectly ordered crystals, without zero-point energy, spin–orbit coupling, a Hubbard U or long-range dispersion forces. VASP gives the energies, forces and stresses, and our own optimiser moves the atoms and the cell, with the stress corrected for the finite cutoff."}, "structure": {"cell": {"a": 6.268, "c": 6.577}, "sites": [["Fe", "4f", 0.1564, 0.1564, 0], ["Ga", "4c", 0, 0.5, 0], ["Ga", "8j", 0.3442, 0.3442, 0.263]], "relaxed_in": "PBE", "starting_structure": "a measured one from the Crystallography Open Database", "before_relaxation": {"space_group": "P4_2/mnm", "cell": {"a": 6.263, "c": 6.555}, "sites": [["Fe", "4f", 0.1563, 0.1563, 0], ["Ga", "4c", 0, 0.5, 0], ["Ga", "8j", 0.3444, 0.3444, 0.262]]}}, "values": {"volume_Å3_per_atom": 16.15, "density_g_per_cm3": 6.81, "formation_energy_eV_per_atom": -0.23, "band_gap_eV": 0.45, "least_direct_gap_eV": 0.66, "magnetic_order": "none"}, "measured": ["Measured at an unlisted temperature: a = 6.263 Å and c = 6.555 Å (Häussermann et al., Journal of Solid State Chemistry 165, 94, 2002; COD 1534868). The relaxed volume is 0.5% larger. In the measured cell, the relaxed fractional coordinates put every atom within 0.01 Å of its measured place."], "notes_on_the_results": {"notes": ["Relaxed FeGa₃: space group P4_2/mnm, 16 atoms in the primitive cell, 16.15 Å³ per atom, 6.81 g/cm³", "Neighbours: Fe has 8 Ga (2 at 2.37, 2 at 2.40 and 4 at 2.50 Å) and 1 Fe at 2.77 Å. Ga1 has 2 Fe at 2.37 Å (180° apart) and 8 Ga (4 at 2.83 and 4 at 2.93 Å). Ga2 has 3 Fe (1 at 2.40 and 2 at 2.50 Å) and 5 Ga (1 at 2.76, 2 at 2.83 and 2 at 2.93 Å).", "Formation energy: −0.230 eV per atom, from ferromagnetic bcc Fe (space group Im-3m) and α-Ga (space group Cmce).", "Magnetism: no moments survive from a start with parallel spins.", "Band gap (PBE): 0.45 eV, indirect, from a point near k = (0.5, 0.44, 0.5) to a point near k = (0, 0, 0.39). The least direct gap is 0.66 eV, at a point near k = (0, 0, 0.37). Here k is in the reciprocal axes of the conventional cell."]}, "run_times": {"this_calculation": ["VASP, PBE single point, 3 runs (16 atoms): from 53 s (3×3×3 k-mesh, spin-polarised, light settings) to 84 s (128 k-points) on 32 vCPUs, summing to 3.6 min.", "The learned potential PET-OMat, finite-difference Hessian to precondition DFT's relaxation (16 atoms): 10 s on 4 vCPUs (AMD EPYC).", "VASP, PBE relaxation (16 atoms, 36 k-points, 3 steps): 2.2 min on 32 vCPUs (Intel Xeon).", "VASP, PBE single point with band energies (16 atoms, 5×5×5 k-mesh, bands at 81 k-points): 5.2 min on 32 vCPUs (AMD EPYC).", "Together these used 5.9 vCPU-hours."]}}